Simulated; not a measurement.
{"formula": "ZrFePt2", "space_group": "P4/mmm", "property": "orbital make-up of the electronic states", "method": {"name": "r²SCAN, with Löwdin's projections of the states", "program": "our DFT code", "known_error": "In our tests on 61 crystals, our DFT code and VASP agreed within 0.05 eV on a centre and 1 point on a share nine times in ten, but another choice of orbitals often changes a share by 10 to 60% of itself, and typically moves a centre by 0.1 eV, or by 0.3 for an early metal's d and 0.7 for a metal's p."}, "notes": ["Our DFT code projects the states on free atoms' orbitals, made orthogonal by Löwdin's method, and our own script averages over energy, so counts and shares are approximate.", "A shell's centre is the mean energy of the middle 80% of its filled states, over all its element's atoms, and its marks are the means around their 10% and 90% points. Its count includes its share of the bonds, so a formally empty shell has one too.", "Energies are from the Fermi level, and states are counted down to −12 eV, or −17 for Zr 4d. A shell may have gaps between its marks, so its centre is a mean and needn't be a level. Weight in a distant band can pull a mark far out, and the centre too.", "Densities of states are of both spins, and are converged to about 5%, except beside narrow peaks and in dips. Those at the Fermi level are averaged over about 0.1 eV, so beside a steep edge they take in its tail.", "The rest of the states lies in shells that aren't named, such as most elements' outer s, or in no orbital, as between the atoms. Most metals' empty p shells aren't projected on, so their neighbours' counts and shares take in part of that weight.", "These states are calculated without spin–orbit coupling, which would split Pt 5d.", "The remaining notes are on the crystal's structure and ground state.", "r²SCAN puts the magnetic metals Cr, Fe and Co too low in energy beside many of their compounds, so one that has been made can seem unstable, most of all where that element is among its competing phases.", "r²SCAN can give a metal moments that are too large, or that the real one lacks, and can choose the wrong order."], "values": {"filled_shells": {"Zr 4d": {"electrons_per_atom": 3.1, "centre_eV": -3.59, "lower_mark_eV": -6.3, "upper_mark_eV": -0.9}, "Fe 3d": {"electrons_per_atom": 6.7, "centre_eV": -2.8, "lower_mark_eV": -5.0, "upper_mark_eV": -0.8}, "Pt 5d": {"electrons_per_atom": 8.9, "centre_eV": -4.27, "lower_mark_eV": -6.1, "upper_mark_eV": -2.2}}, "states_at_the_fermi_level_per_eV_per_atom": 0.37, "mean_states_per_eV_per_atom_in_ranges_from_the_fermi_level": {"−1.5 to 0 eV": 0.56, "−0.3 to 0 eV": 0.36, "0 to 0.3 eV": 0.5, "0 to 1.5 eV": 0.83}, "shares_at_the_fermi_level_percent": {"Fe 3d": 40, "Pt 5d": 23, "Zr 4d": 20, "the rest": 17}, "states_at_the_fermi_level_per_eV_per_atom_of_its_element": {"Zr 4d": 0.3, "Fe 3d": 0.61, "Pt 5d": 0.17}}, "structure": {"cell": {"a": 3.97, "c": 3.977}, "sites": [["Zr", "1a", 0, 0, 0], ["Fe", "1c", 0.5, 0.5, 0], ["Pt", "2e", 0, 0.5, 0.5]], "relaxed_in": "r²SCAN", "starting_structure": "a calculated one from the Alexandria database"}, "ground_state": {"method": "r²SCAN", "program": "our DFT code", "energy_above_hull_meV_per_atom": 95, "magnetic_order": "ferromagnetic"}, "notes_on_the_results": {"notes": ["Within 1.5 eV of the Fermi level the density of states, per eV and atom and averaged over about 0.1 eV, is highest (1.23) at +1.45 eV. Within 1.5 eV of the Fermi level it is lowest (0.35) at −0.45 eV."]}, "run_times": {"this_property": ["Our DFT code, r²SCAN single point with density of states (4 atoms, 9×9×9 k-mesh, 17×17×17 k-mesh for the density of states, spin-polarised): 56 s on 4 vCPUs (AMD EPYC)."]}}